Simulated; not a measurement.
{"material": "monolayer SnSe on Pt₃Sn(111)", "family": "contacts to monolayer semiconductors", "design": {"channel": "SnSe", "contact": "Pt3Sn", "face": null}, "system": "monolayer SnSe on Pt₃Sn(111)", "channel": "SnSe", "contact": "Pt₃Sn", "contact_structure": "L1₂", "contact_face": "(111)", "method": "One unstrained sheet on a slab of the contact, relaxed in r²SCAN+rVV10 by our DFT code, with 0.1 eV of Gaussian smearing, from a structure that the learned potential PET-MAD had chosen and relaxed. The free sheet's HSE06 band edges, with spin–orbit shifts from r²SCAN in VASP, are placed by the electrostatic potential at the sheet's innermost atoms. The values are the cells' weighted mean.", "check_against_measurements": {"summary": "Against published spectra of 18 monolayers on clean conductors (such as those of Bruix et al.), hole barriers were 0.20 eV off (root mean square, and 0.64 at worst), and the change from one channel to another 0.13 eV off, while three monolayer transistors' electron barriers (Xing et al. and Liu et al.) were 0.16 to 0.63 eV under the calculated ones. The change from one contact to another is much less sure: in those spectra it was 0.23 eV off, no better than predicting no change (0.20), and in devices, mostly of thicker flakes that were calculated as one sheet, it was 0.34 eV off against 0.42, a gain that rests on one laboratory's series, with only 5 of 14 large calculated changes measured at half their size or more. One more measured contact gave no result, as its relaxation didn't settle. A later comparison, with one spectrum each of MoSSe, WSSe, PtTe₂, phosphorene, arsenene and PbI₂ (such as that of Sakano et al.), was worse: their hole barriers were 0.38 eV off (0.73 for phosphorene), and a change of channel 0.41 eV, against 0.73 for predicting none. Beyond those, only the dichalcogenides of Mo and W, PtSe₂, InSe and GaSe were compared. The other properties, the metallic compounds and most of the other contacts weren't.", "properties": {"electron barrier": {"bar": "missed, with an error of 0.23 eV in a change of contact in spectra, against 0.20 for predicting no change, though it met the bar in devices and, over all the spectra, for a change of channel", "least_change_taken_as_resolved": "0.45 eV"}, "hole barrier": {"bar": "missed, with an error of 0.23 eV in a change of contact in spectra, against 0.20 for predicting no change, though it met the bar in devices and, over all the spectra, for a change of channel", "least_change_taken_as_resolved": "0.45 eV"}}, "failed": {"a barrier's change between two contacts, against spectra": "an error in a change of 0.23 eV, against a bar of 0.40 and 0.20 for predicting no change, though it beat that against devices"}}, "limits": "This is an ideal, clean and static contact to an undoped sheet, unlike a metal that is evaporated straight onto one. The free sheet's edges are moved rigidly, which leaves out the contact's screening of the gap and the mixing of their states. Barriers read from transistors can be far lower. Only pure Fe, Co and Ni have spin, and no charge density wave is looked for, though a contact's free top layer can relax into one. The sheet can shift one thin slab's work function by up to about 0.3 eV.", "caution": "Some of these results are doubtful; see the notes after them.", "definitions": "The electron barrier is the sheet's conduction edge less the Fermi level, and the hole barrier the Fermi level less its valence edge. The spacing is between the two facing planes of atoms. The work of separation parts the two without letting either relax.", "free_sheet": {"structure": "puckered", "lattice_A": [4.163, 4.5], "ionisation_energy_eV": 4.752, "electron_affinity_eV": 3.206}, "values": {"electron_barrier_eV": 0.904, "hole_barrier_eV": 0.641, "work_function_of_slab_underside_eV": 5.269, "vacuum_level_change_on_adding_sheet_eV": -0.899, "rigid_work_of_separation_J_per_m2": 1.908, "spacing_between_outer_planes_A": 2.429}, "cells": [{"contact_thickness": "4 planes", "contact_strains": [0.0182, -0.0088], "area_A2": 224.82, "weight": 0.5, "values": {"electron_barrier_eV": 0.9, "hole_barrier_eV": 0.645, "work_function_of_slab_underside_eV": 5.274, "vacuum_level_change_on_adding_sheet_eV": -0.895, "rigid_work_of_separation_J_per_m2": 1.966, "spacing_between_outer_planes_A": 2.422}, "largest_force_eV_per_A": 0.028, "structure_from_learned_potential": {"cell_A": [[4.163, 9.0, 0.0], [-20.816, 9.0, 0.0], [0.0, 0.0, 27.248]], "symbols": ["Sn", "Sn", "Se", "Se", "Sn", "Sn", "Se", "Se", "Sn", "Sn", "Se", "Se", "Sn", "Sn", "Se", "Se", "Sn", "Sn", "Se", "Se", "Sn", "Sn", "Se", "Se", "Sn", "Sn", "Se", "Se", "Sn", "Sn", "Se", "Se", "Sn", "Sn", "Se", "Se", "Sn", "Sn", "Se", "Se", "Sn", "Sn", "Se", "Se", "Sn", "Sn", "Se", "Se", "Pt", "Pt", "Pt", "Pt", "Pt", "Pt", "Pt", "Pt", "Pt", "Pt", "Pt", "Pt", "Pt", "Pt", "Pt", "Pt", "Pt", "Pt", "Pt", "Pt", "Pt", "Pt", "Pt", "Pt", "Sn", "Sn", "Sn", "Sn", "Sn", "Sn", "Sn", "Sn", "Pt", "Pt", "Pt", "Pt", "Pt", "Pt", "Pt", "Pt", "Pt", "Pt", "Pt", "Pt", "Pt", "Pt", "Pt", "Pt", "Pt", "Pt", "Pt", "Pt", "Pt", "Pt", "Pt", "Pt", "Sn", "Sn", "Sn", "Sn", "Sn", "Sn", "Sn", "Sn", "Pt", "Pt", "Pt", "Pt", "Pt", "Pt", "Pt", "Pt", "Pt", "Pt", "Pt", "Pt", "Pt", "Pt", "Pt", "Pt", "Pt", "Pt", "Pt", "Pt", "Pt", "Pt", "Pt", "Pt", "Sn", "Sn", "Sn", "Sn", "Sn", "Sn", "Sn", "Sn", "Pt", "Pt", "Pt", "Pt", "Pt", "Pt", "Pt", "Pt", "Pt", "Pt", "Pt", "Pt", "Pt", "Pt", "Pt", "Pt", "Pt", "Pt", "Pt", "Pt", "Pt", "Pt", "Pt", "Pt", "Sn", "Sn", "Sn", "Sn", "Sn", "Sn", "Sn", "Sn"], "positions_A": [[-13.032, 17.796, 16.566], [-11.395, 19.456, 20.248], [-13.265, 17.519, 19.679], [-11.276, 19.826, 17.556], [-12.756, 22.282, 16.492], [-11.368, 24.09, 19.747], [-13.455, 22.264, 19.208], [-10.946, 24.116, 17.088], [-9.269, 17.518, 17.392], [-7.231, 19.59, 20.123], [-9.26, 17.692, 20.084], [-7.044, 19.414, 17.396], [-8.982, 21.202, 16.616], [-7.071, 23.548, 20.112], [-8.934, 21.694, 19.549], [-7.321, 24.632, 17.607], [-5.481, 12.3, 16.397], [-3.468, 14.914, 19.837], [-5.371, 13.028, 19.142], [-3.033, 14.954, 17.216], [-5.538, 17.411, 16.424], [-3.123, 19.143, 19.81], [-4.948, 17.139, 19.259], [-3.11, 19.432, 17.13], [-5.816, 22.941, 16.344], [-3.213, 23.747, 19.774], [-5.143, 21.984, 18.876], [-3.248, 24.433, 17.176], [-1.617, 12.714, 16.378], [1.271, 14.733, 19.232], [-0.582, 12.775, 18.92], [1.147, 15.778, 16.72], [-1.361, 17.047, 16.754], [0.931, 19.416, 19.864], [-0.951, 17.439, 19.475], [0.833, 19.754, 17.206], [3.887, 8.914, 16.764], [5.564, 10.288, 20.035], [3.66, 8.347, 19.418], [5.729, 10.781, 17.354], [4.416, 13.308, 16.274], [5.308, 14.908, 19.83], [3.42, 13.094, 18.807], [5.49, 15.68, 17.272], [3.512, 17.445, 16.719], [5.268, 19.699, 19.438], [3.173, 17.855, 19.369], [5.759, 19.369, 16.753], [-0.478, 5.647, 14.081], [-0.082, -0.026, 14.149], [-5.638, 8.001, 14.141], [-5.231, 2.326, 14.114], [-10.942, 10.104, 14.11], [-10.443, 4.546, 14.17], [-16.137, 12.367, 14.116], [-15.613, 6.742, 14.087], [-0.261, 2.804, 14.111], [-16.329, 15.189, 14.102], [-5.522, 5.114, 14.089], [-0.825, 8.449, 14.118], [-10.7, 7.3, 14.12], [-6.026, 10.737, 14.086], [-15.895, 9.549, 14.166], [-11.228, 12.875, 14.238], [2.184, 4.537, 14.32], [-14.026, 16.957, 14.156], [-3.055, 6.636, 14.182], [1.554, 10.215, 14.141], [-8.298, 8.952, 14.164], [-3.671, 12.394, 14.175], [-13.535, 11.274, 14.121], [-8.823, 14.657, 14.094], [-2.875, 3.944, 14.011], [1.813, 7.329, 14.034], [-8.069, 6.193, 14.038], [-3.368, 9.591, 14.037], [-13.315, 8.481, 14.193], [-8.612, 11.759, 14.022], [-18.515, 10.721, 14.008], [-13.781, 14.159, 14.023], [2.775, 6.0, 11.768], [-17.52, 9.376, 11.768], [-2.428, 8.25, 11.768], [-1.908, 2.625, 11.768], [-7.632, 10.501, 11.768], [-7.112, 4.875, 11.768], [-12.836, 12.751, 11.768], [-12.316, 7.125, 11.768], [-17.78, 12.188, 11.768], [-13.096, 15.563, 11.768], [-2.168, 5.438, 11.768], [2.515, 8.813, 11.768], [-7.372, 7.688, 11.768], [-2.689, 11.063, 11.768], [-12.576, 9.938, 11.768], [-7.893, 13.313, 11.768], [-15.438, 13.876, 11.768], [-14.918, 8.25, 11.768], [0.174, 7.125, 11.768], [-20.122, 10.501, 11.768], [-5.03, 9.376, 11.768], [-4.51, 3.75, 11.768], [-10.234, 11.626, 11.768], [-9.714, 6.0, 11.768], [0.434, 4.313, 11.849], [-15.698, 16.688, 11.849], [-4.77, 6.563, 11.849], [-0.087, 9.938, 11.849], [-9.974, 8.813, 11.849], [-5.291, 12.188, 11.849], [-15.178, 11.063, 11.849], [-10.495, 14.438, 11.849], [-14.744, 15.376, 9.489], [-14.224, 9.75, 9.489], [0.867, 8.626, 9.489], [-19.428, 12.001, 9.489], [-4.337, 10.876, 9.489], [-3.816, 5.25, 9.489], [-9.54, 13.126, 9.489], [-9.02, 7.5, 9.489], [-14.484, 12.563, 9.489], [-13.964, 6.938, 9.489], [1.128, 5.813, 9.489], [-19.168, 9.188, 9.489], [-4.076, 8.063, 9.489], [-3.556, 2.438, 9.489], [-9.28, 10.313, 9.489], [-8.76, 4.688, 9.489], [-12.142, 14.251, 9.489], [-11.622, 8.626, 9.489], [-17.346, 16.501, 9.489], [-16.826, 10.876, 9.489], [-1.735, 9.75, 9.489], [-1.214, 4.125, 9.489], [-6.939, 12.001, 9.489], [-6.418, 6.375, 9.489], [-17.086, 13.688, 9.442], [-16.566, 8.063, 9.442], [-1.474, 6.938, 9.442], [-0.954, 1.313, 9.442], [-6.678, 9.188, 9.442], [-6.158, 3.563, 9.442], [-11.882, 11.438, 9.442], [-11.362, 5.813, 9.442], [-15.612, 6.75, 7.228], [-10.928, 10.126, 7.228], [0.0, 0.0, 7.228], [-16.132, 12.376, 7.228], [-5.204, 2.25, 7.228], [-0.52, 5.625, 7.228], [-10.408, 4.5, 7.228], [-5.724, 7.875, 7.228], [-11.188, 12.938, 7.228], [-10.668, 7.313, 7.228], [-16.392, 15.188, 7.228], [-15.872, 9.563, 7.228], [-0.781, 8.438, 7.228], [-0.26, 2.813, 7.228], [-5.984, 10.688, 7.228], [-5.464, 5.063, 7.228], [-13.01, 5.625, 7.228], [-8.326, 9.0, 7.228], [-18.214, 7.875, 7.228], [-13.53, 11.251, 7.228], [-2.602, 1.125, 7.228], [2.082, 4.5, 7.228], [-7.806, 3.375, 7.228], [-3.122, 6.75, 7.228], [-13.79, 14.063, 7.0], [-13.27, 8.438, 7.0], [1.821, 7.313, 7.0], [-18.474, 10.688, 7.0], [-3.383, 9.563, 7.0], [-2.862, 3.938, 7.0], [-8.586, 11.813, 7.0], [-8.066, 6.188, 7.0]]}, "structure_after_dft": {"cell_A": [[4.163, 9.0, 0.0], [-20.816, 9.0, 0.0], [0.0, 0.0, 27.248]], "symbols": ["Sn", "Sn", "Se", "Se", "Sn", "Sn", "Se", "Se", "Sn", "Sn", "Se", "Se", "Sn", "Sn", "Se", "Se", "Sn", "Sn", "Se", "Se", "Sn", "Sn", "Se", "Se", "Sn", "Sn", "Se", "Se", "Sn", "Sn", "Se", "Se", "Sn", "Sn", "Se", "Se", "Sn", "Sn", "Se", "Se", "Sn", "Sn", "Se", "Se", "Sn", "Sn", "Se", "Se", "Pt", "Pt", "Pt", "Pt", "Pt", "Pt", "Pt", "Pt", "Pt", "Pt", "Pt", "Pt", "Pt", "Pt", "Pt", "Pt", "Pt", "Pt", "Pt", "Pt", "Pt", "Pt", "Pt", "Pt", "Sn", "Sn", "Sn", "Sn", "Sn", "Sn", "Sn", "Sn", "Pt", "Pt", "Pt", "Pt", "Pt", "Pt", "Pt", "Pt", "Pt", "Pt", "Pt", "Pt", "Pt", "Pt", "Pt", "Pt", "Pt", "Pt", "Pt", "Pt", "Pt", "Pt", "Pt", "Pt", "Sn", "Sn", "Sn", "Sn", "Sn", "Sn", "Sn", "Sn", "Pt", "Pt", "Pt", "Pt", "Pt", "Pt", "Pt", "Pt", "Pt", "Pt", "Pt", "Pt", "Pt", "Pt", "Pt", "Pt", "Pt", "Pt", "Pt", "Pt", "Pt", "Pt", "Pt", "Pt", "Sn", "Sn", "Sn", "Sn", "Sn", "Sn", "Sn", "Sn", "Pt", "Pt", "Pt", "Pt", "Pt", "Pt", "Pt", "Pt", "Pt", "Pt", "Pt", "Pt", "Pt", "Pt", "Pt", "Pt", "Pt", "Pt", "Pt", "Pt", "Pt", "Pt", "Pt", "Pt", "Sn", "Sn", "Sn", "Sn", "Sn", "Sn", "Sn", "Sn"], "positions_A": [[-12.732, 17.715, 16.358], [-11.14, 19.287, 20.521], [-13.046, 17.395, 20.444], [-11.056, 19.628, 17.817], [-12.642, 22.626, 16.35], [-10.977, 23.754, 19.821], [-13.193, 22.192, 19.064], [-10.272, 23.555, 17.227], [-9.131, 17.606, 17.489], [-7.039, 19.356, 20.465], [-9.015, 17.514, 20.242], [-6.986, 19.458, 17.778], [-8.958, 21.153, 16.666], [-6.462, 23.189, 20.14], [-8.575, 21.576, 19.817], [-7.267, 24.809, 18.052], [-5.33, 12.062, 16.255], [-3.378, 14.306, 19.954], [-5.479, 12.686, 18.937], [-3.11, 14.792, 17.33], [-5.481, 17.974, 16.257], [-3.126, 18.449, 20.269], [-4.888, 16.458, 20.511], [-3.274, 18.775, 17.585], [-6.191, 23.318, 16.214], [-2.948, 23.806, 19.333], [-4.891, 22.081, 18.148], [-2.539, 24.732, 16.776], [-1.655, 12.63, 16.327], [1.481, 14.468, 19.206], [-0.396, 12.543, 18.833], [1.123, 15.572, 16.717], [-1.48, 16.836, 16.814], [0.857, 19.121, 19.894], [-0.857, 16.998, 19.546], [0.886, 19.505, 17.252], [4.154, 8.992, 16.684], [5.772, 10.063, 20.056], [4.074, 8.033, 19.15], [6.184, 10.531, 17.358], [4.552, 13.449, 16.193], [5.555, 14.814, 19.724], [3.742, 12.935, 18.666], [5.49, 15.82, 17.214], [3.21, 17.282, 16.715], [5.34, 19.403, 19.293], [3.178, 17.668, 19.381], [6.155, 19.502, 16.686], [-0.469, 5.67, 14.052], [0.06, 0.025, 14.108], [-5.615, 7.959, 14.182], [-5.158, 2.288, 14.082], [-10.862, 10.126, 14.107], [-10.372, 4.511, 14.14], [-16.074, 12.413, 14.123], [-15.549, 6.825, 14.12], [-0.243, 2.844, 14.105], [-16.486, 15.217, 14.133], [-5.504, 5.096, 14.074], [-0.87, 8.446, 14.113], [-10.832, 7.21, 14.162], [-6.048, 10.691, 14.121], [-15.895, 9.612, 14.093], [-11.354, 12.922, 14.239], [2.166, 4.444, 14.184], [-13.998, 16.865, 14.12], [-3.05, 6.607, 14.156], [1.686, 10.116, 14.177], [-8.262, 8.896, 14.073], [-3.581, 12.378, 14.163], [-13.507, 11.236, 14.193], [-8.854, 14.525, 14.088], [-2.87, 3.898, 13.994], [1.793, 7.353, 14.032], [-8.055, 6.184, 14.044], [-3.389, 9.571, 14.026], [-13.286, 8.505, 14.142], [-8.612, 11.79, 14.009], [-18.47, 10.702, 14.006], [-13.839, 14.15, 13.989], [2.775, 6.0, 11.758], [-17.52, 9.376, 11.758], [-2.428, 8.25, 11.758], [-1.908, 2.625, 11.758], [-7.632, 10.501, 11.758], [-7.112, 4.875, 11.758], [-12.836, 12.751, 11.758], [-12.316, 7.125, 11.758], [-17.78, 12.188, 11.758], [-13.096, 15.563, 11.758], [-2.168, 5.438, 11.758], [2.515, 8.813, 11.758], [-7.372, 7.688, 11.758], [-2.689, 11.063, 11.758], [-12.576, 9.938, 11.758], [-7.893, 13.313, 11.758], [-15.438, 13.876, 11.758], [-14.918, 8.25, 11.758], [0.174, 7.125, 11.758], [-20.122, 10.501, 11.758], [-5.03, 9.376, 11.758], [-4.51, 3.75, 11.758], [-10.234, 11.626, 11.758], [-9.714, 6.0, 11.758], [0.434, 4.313, 11.798], [-15.698, 16.688, 11.798], [-4.77, 6.563, 11.798], [-0.087, 9.938, 11.798], [-9.974, 8.813, 11.798], [-5.291, 12.188, 11.798], [-15.178, 11.063, 11.798], [-10.495, 14.438, 11.798], [-14.744, 15.376, 9.486], [-14.224, 9.75, 9.486], [0.867, 8.626, 9.486], [-19.428, 12.001, 9.486], [-4.337, 10.876, 9.486], [-3.816, 5.25, 9.486], [-9.54, 13.126, 9.486], [-9.02, 7.5, 9.486], [-14.484, 12.563, 9.486], [-13.964, 6.938, 9.486], [1.128, 5.813, 9.486], [-19.168, 9.188, 9.486], [-4.076, 8.063, 9.486], [-3.556, 2.438, 9.486], [-9.28, 10.313, 9.486], [-8.76, 4.688, 9.486], [-12.142, 14.251, 9.486], [-11.622, 8.626, 9.486], [-17.346, 16.501, 9.486], [-16.826, 10.876, 9.486], [-1.735, 9.75, 9.486], [-1.214, 4.125, 9.486], [-6.939, 12.001, 9.486], [-6.418, 6.375, 9.486], [-17.086, 13.688, 9.387], [-16.566, 8.063, 9.387], [-1.474, 6.938, 9.387], [-0.954, 1.313, 9.387], [-6.678, 9.188, 9.387], [-6.158, 3.563, 9.387], [-11.882, 11.438, 9.387], [-11.362, 5.813, 9.387], [-15.612, 6.75, 7.199], [-10.928, 10.126, 7.199], [0.0, 0.0, 7.199], [-16.132, 12.376, 7.199], [-5.204, 2.25, 7.199], [-0.52, 5.625, 7.199], [-10.408, 4.5, 7.199], [-5.724, 7.875, 7.199], [-11.188, 12.938, 7.199], [-10.668, 7.313, 7.199], [-16.392, 15.188, 7.199], [-15.872, 9.563, 7.199], [-0.781, 8.438, 7.199], [-0.26, 2.813, 7.199], [-5.984, 10.688, 7.199], [-5.464, 5.063, 7.199], [-13.01, 5.625, 7.199], [-8.326, 9.0, 7.199], [-18.214, 7.875, 7.199], [-13.53, 11.251, 7.199], [-2.602, 1.125, 7.199], [2.082, 4.5, 7.199], [-7.806, 3.375, 7.199], [-3.122, 6.75, 7.199], [-13.79, 14.063, 7.001], [-13.27, 8.438, 7.001], [1.821, 7.313, 7.001], [-18.474, 10.688, 7.001], [-3.383, 9.563, 7.001], [-2.862, 3.938, 7.001], [-8.586, 11.813, 7.001], [-8.066, 6.188, 7.001]]}}, {"contact_thickness": "5 planes", "contact_strains": [0.0182, -0.0088], "area_A2": 224.82, "weight": 0.5, "values": {"electron_barrier_eV": 0.908, "hole_barrier_eV": 0.637, "work_function_of_slab_underside_eV": 5.264, "vacuum_level_change_on_adding_sheet_eV": -0.902, "rigid_work_of_separation_J_per_m2": 1.851, "spacing_between_outer_planes_A": 2.436}, "largest_force_eV_per_A": 0.031, "structure_from_learned_potential": {"cell_A": [[4.163, 9.0, 0.0], [-20.816, 9.0, 0.0], [0.0, 0.0, 29.605]], "symbols": ["Sn", "Sn", "Se", "Se", "Sn", "Sn", "Se", "Se", "Sn", "Sn", "Se", "Se", "Sn", "Sn", "Se", "Se", "Sn", "Sn", "Se", "Se", "Sn", "Sn", "Se", "Se", "Sn", "Sn", "Se", "Se", "Sn", "Sn", "Se", "Se", "Sn", "Sn", "Se", "Se", "Sn", "Sn", "Se", "Se", "Sn", "Sn", "Se", "Se", "Sn", "Sn", "Se", "Se", "Pt", "Pt", "Pt", "Pt", "Pt", "Pt", "Pt", "Pt", "Pt", "Pt", "Pt", "Pt", "Pt", "Pt", "Pt", "Pt", "Pt", "Pt", "Pt", "Pt", "Pt", "Pt", "Pt", "Pt", "Sn", "Sn", "Sn", "Sn", "Sn", "Sn", "Sn", "Sn", "Pt", "Pt", "Pt", "Pt", "Pt", "Pt", "Pt", "Pt", "Pt", "Pt", "Pt", "Pt", "Pt", "Pt", "Pt", "Pt", "Pt", "Pt", "Pt", "Pt", "Pt", "Pt", "Pt", "Pt", "Sn", "Sn", "Sn", "Sn", "Sn", "Sn", "Sn", "Sn", "Pt", "Pt", "Pt", "Pt", "Pt", "Pt", "Pt", "Pt", "Pt", "Pt", "Pt", "Pt", "Pt", "Pt", "Pt", "Pt", "Pt", "Pt", "Pt", "Pt", "Pt", "Pt", "Pt", "Pt", "Sn", "Sn", "Sn", "Sn", "Sn", "Sn", "Sn", "Sn", "Pt", "Pt", "Pt", "Pt", "Pt", "Pt", "Pt", "Pt", "Pt", "Pt", "Pt", "Pt", "Pt", "Pt", "Pt", "Pt", "Pt", "Pt", "Pt", "Pt", "Pt", "Pt", "Pt", "Pt", "Sn", "Sn", "Sn", "Sn", "Sn", "Sn", "Sn", "Sn", "Pt", "Pt", "Pt", "Pt", "Pt", "Pt", "Pt", "Pt", "Pt", "Pt", "Pt", "Pt", "Pt", "Pt", "Pt", "Pt", "Pt", "Pt", "Pt", "Pt", "Pt", "Pt", "Pt", "Pt", "Sn", "Sn", "Sn", "Sn", "Sn", "Sn", "Sn", "Sn"], "positions_A": [[-12.913, 17.82, 18.796], [-11.356, 19.444, 22.605], [-13.171, 17.451, 22.402], [-11.228, 19.744, 19.899], [-12.692, 22.282, 18.828], [-11.271, 24.066, 22.064], [-13.376, 22.228, 21.526], [-10.978, 24.264, 19.392], [-9.21, 17.493, 19.767], [-7.154, 19.403, 22.469], [-9.225, 17.611, 22.461], [-6.962, 19.332, 19.756], [-8.793, 21.09, 18.863], [-7.137, 23.454, 22.426], [-8.945, 21.646, 21.626], [-7.311, 24.674, 19.989], [-5.494, 12.267, 18.743], [-3.484, 14.925, 22.201], [-5.358, 13.0, 21.492], [-3.114, 15.03, 19.562], [-5.449, 17.32, 18.764], [-3.094, 19.141, 22.217], [-5.001, 17.176, 21.835], [-3.116, 19.383, 19.522], [-5.778, 23.002, 18.703], [-3.201, 23.711, 22.144], [-5.14, 21.972, 21.203], [-3.198, 24.409, 19.55], [-1.636, 12.755, 18.736], [1.358, 14.713, 21.538], [-0.562, 12.816, 21.273], [1.152, 15.81, 19.064], [-1.392, 17.076, 19.098], [0.952, 19.385, 22.222], [-0.945, 17.416, 21.83], [0.844, 19.761, 19.565], [3.995, 8.782, 19.118], [5.635, 10.191, 22.436], [3.656, 8.329, 21.798], [5.876, 10.59, 19.732], [4.451, 13.324, 18.58], [5.374, 14.865, 22.138], [3.501, 13.023, 21.08], [5.534, 15.664, 19.588], [3.571, 17.466, 19.05], [5.298, 19.719, 21.734], [3.22, 17.852, 21.7], [5.813, 19.31, 19.064], [-0.468, 5.651, 16.411], [-0.059, -0.012, 16.49], [-5.618, 8.001, 16.48], [-5.222, 2.329, 16.475], [-10.921, 10.106, 16.421], [-10.413, 4.556, 16.518], [-16.085, 12.387, 16.451], [-15.573, 6.737, 16.398], [-0.266, 2.814, 16.437], [-16.343, 15.207, 16.43], [-5.519, 5.111, 16.428], [-0.825, 8.456, 16.451], [-10.706, 7.306, 16.447], [-6.036, 10.744, 16.419], [-15.877, 9.556, 16.462], [-11.295, 12.879, 16.684], [2.212, 4.498, 16.66], [-14.005, 16.936, 16.468], [-3.04, 6.624, 16.538], [1.57, 10.208, 16.476], [-8.288, 8.956, 16.471], [-3.667, 12.373, 16.513], [-13.538, 11.207, 16.435], [-8.812, 14.6, 16.423], [-2.884, 3.937, 16.352], [1.819, 7.322, 16.367], [-8.062, 6.184, 16.365], [-3.364, 9.592, 16.378], [-13.291, 8.444, 16.562], [-8.632, 11.758, 16.358], [-18.518, 10.713, 16.346], [-13.788, 14.16, 16.344], [2.775, 6.0, 14.098], [-17.52, 9.376, 14.098], [-2.428, 8.25, 14.098], [-1.908, 2.625, 14.098], [-7.632, 10.501, 14.098], [-7.112, 4.875, 14.098], [-12.836, 12.751, 14.098], [-12.316, 7.125, 14.098], [-17.78, 12.188, 14.098], [-13.096, 15.563, 14.098], [-2.168, 5.438, 14.098], [2.515, 8.813, 14.098], [-7.372, 7.688, 14.098], [-2.689, 11.063, 14.098], [-12.576, 9.938, 14.098], [-7.893, 13.313, 14.098], [-15.438, 13.876, 14.098], [-14.918, 8.25, 14.098], [0.174, 7.125, 14.098], [-20.122, 10.501, 14.098], [-5.03, 9.376, 14.098], [-4.51, 3.75, 14.098], [-10.234, 11.626, 14.098], [-9.714, 6.0, 14.098], [0.434, 4.313, 14.16], [-15.698, 16.688, 14.16], [-4.77, 6.563, 14.16], [-0.087, 9.938, 14.16], [-9.974, 8.813, 14.16], [-5.291, 12.188, 14.16], [-15.178, 11.063, 14.16], [-10.495, 14.438, 14.16], [-14.744, 15.376, 11.8], [-14.224, 9.75, 11.8], [0.867, 8.626, 11.8], [-19.428, 12.001, 11.8], [-4.337, 10.876, 11.8], [-3.816, 5.25, 11.8], [-9.54, 13.126, 11.8], [-9.02, 7.5, 11.8], [-14.484, 12.563, 11.8], [-13.964, 6.938, 11.8], [1.128, 5.813, 11.8], [-19.168, 9.188, 11.8], [-4.076, 8.063, 11.8], [-3.556, 2.438, 11.8], [-9.28, 10.313, 11.8], [-8.76, 4.688, 11.8], [-12.142, 14.251, 11.8], [-11.622, 8.626, 11.8], [-17.346, 16.501, 11.8], [-16.826, 10.876, 11.8], [-1.735, 9.75, 11.8], [-1.214, 4.125, 11.8], [-6.939, 12.001, 11.8], [-6.418, 6.375, 11.8], [-17.086, 13.688, 11.792], [-16.566, 8.063, 11.792], [-1.474, 6.938, 11.792], [-0.954, 1.313, 11.792], [-6.678, 9.188, 11.792], [-6.158, 3.563, 11.792], [-11.882, 11.438, 11.792], [-11.362, 5.813, 11.792], [-15.612, 6.75, 9.509], [-10.928, 10.126, 9.509], [0.0, 0.0, 9.509], [-16.132, 12.376, 9.509], [-5.204, 2.25, 9.509], [-0.52, 5.625, 9.509], [-10.408, 4.5, 9.509], [-5.724, 7.875, 9.509], [-11.188, 12.938, 9.509], [-10.668, 7.313, 9.509], [-16.392, 15.188, 9.509], [-15.872, 9.563, 9.509], [-0.781, 8.438, 9.509], [-0.26, 2.813, 9.509], [-5.984, 10.688, 9.509], [-5.464, 5.063, 9.509], [-13.01, 5.625, 9.509], [-8.326, 9.0, 9.509], [-18.214, 7.875, 9.509], [-13.53, 11.251, 9.509], [-2.602, 1.125, 9.509], [2.082, 4.5, 9.509], [-7.806, 3.375, 9.509], [-3.122, 6.75, 9.509], [-13.79, 14.063, 9.49], [-13.27, 8.438, 9.49], [1.821, 7.313, 9.49], [-18.474, 10.688, 9.49], [-3.383, 9.563, 9.49], [-2.862, 3.938, 9.49], [-8.586, 11.813, 9.49], [-8.066, 6.188, 9.49], [-12.316, 7.125, 7.255], [-7.632, 10.501, 7.255], [-17.52, 9.376, 7.255], [-12.836, 12.751, 7.255], [-1.908, 2.625, 7.255], [2.775, 6.0, 7.255], [-7.112, 4.875, 7.255], [-2.428, 8.25, 7.255], [-7.893, 13.313, 7.255], [-7.372, 7.688, 7.255], [-13.096, 15.563, 7.255], [-12.576, 9.938, 7.255], [2.515, 8.813, 7.255], [-17.78, 12.188, 7.255], [-2.689, 11.063, 7.255], [-2.168, 5.438, 7.255], [-9.714, 6.0, 7.255], [-5.03, 9.376, 7.255], [-14.918, 8.25, 7.255], [-10.234, 11.626, 7.255], [0.694, 1.5, 7.255], [-15.438, 13.876, 7.255], [-4.51, 3.75, 7.255], [0.174, 7.125, 7.255], [-10.495, 14.438, 7.0], [-9.974, 8.813, 7.0], [-15.698, 16.688, 7.0], [-15.178, 11.063, 7.0], [-0.087, 9.938, 7.0], [0.434, 4.313, 7.0], [-5.291, 12.188, 7.0], [-4.77, 6.563, 7.0]]}, "structure_after_dft": {"cell_A": [[4.163, 9.0, 0.0], [-20.816, 9.0, 0.0], [0.0, 0.0, 29.605]], "symbols": ["Sn", "Sn", "Se", "Se", "Sn", "Sn", "Se", "Se", "Sn", "Sn", "Se", "Se", "Sn", "Sn", "Se", "Se", "Sn", "Sn", "Se", "Se", "Sn", "Sn", "Se", "Se", "Sn", "Sn", "Se", "Se", "Sn", "Sn", "Se", "Se", "Sn", "Sn", "Se", "Se", "Sn", "Sn", "Se", "Se", "Sn", "Sn", "Se", "Se", "Sn", "Sn", "Se", "Se", "Pt", "Pt", "Pt", "Pt", "Pt", "Pt", "Pt", "Pt", "Pt", "Pt", "Pt", "Pt", "Pt", "Pt", "Pt", "Pt", "Pt", "Pt", "Pt", "Pt", "Pt", "Pt", "Pt", "Pt", "Sn", "Sn", "Sn", "Sn", "Sn", "Sn", "Sn", "Sn", "Pt", "Pt", "Pt", "Pt", "Pt", "Pt", "Pt", "Pt", "Pt", "Pt", "Pt", "Pt", "Pt", "Pt", "Pt", "Pt", "Pt", "Pt", "Pt", "Pt", "Pt", "Pt", "Pt", "Pt", "Sn", "Sn", "Sn", "Sn", "Sn", "Sn", "Sn", "Sn", "Pt", "Pt", "Pt", "Pt", "Pt", "Pt", "Pt", "Pt", "Pt", "Pt", "Pt", "Pt", "Pt", "Pt", "Pt", "Pt", "Pt", "Pt", "Pt", "Pt", "Pt", "Pt", "Pt", "Pt", "Sn", "Sn", "Sn", "Sn", "Sn", "Sn", "Sn", "Sn", "Pt", "Pt", "Pt", "Pt", "Pt", "Pt", "Pt", "Pt", "Pt", "Pt", "Pt", "Pt", "Pt", "Pt", "Pt", "Pt", "Pt", "Pt", "Pt", "Pt", "Pt", "Pt", "Pt", "Pt", "Sn", "Sn", "Sn", "Sn", "Sn", "Sn", "Sn", "Sn", "Pt", "Pt", "Pt", "Pt", "Pt", "Pt", "Pt", "Pt", "Pt", "Pt", "Pt", "Pt", "Pt", "Pt", "Pt", "Pt", "Pt", "Pt", "Pt", "Pt", "Pt", "Pt", "Pt", "Pt", "Sn", "Sn", "Sn", "Sn", "Sn", "Sn", "Sn", "Sn"], "positions_A": [[-12.747, 17.791, 18.718], [-11.155, 19.269, 22.738], [-13.114, 17.374, 22.796], [-11.101, 19.642, 20.054], [-12.697, 22.568, 18.732], [-11.138, 23.947, 22.252], [-13.195, 22.123, 21.446], [-10.807, 24.302, 19.623], [-9.131, 17.574, 19.661], [-6.899, 19.181, 22.488], [-9.008, 17.481, 22.383], [-6.948, 19.327, 19.773], [-8.778, 21.115, 18.956], [-6.982, 23.302, 22.501], [-9.033, 21.818, 21.695], [-7.338, 24.87, 20.28], [-5.368, 12.063, 18.648], [-3.458, 14.809, 22.179], [-5.315, 12.945, 21.29], [-3.137, 15.106, 19.564], [-5.153, 17.444, 18.839], [-2.908, 18.993, 22.427], [-4.932, 17.135, 22.531], [-3.002, 19.278, 19.736], [-6.17, 23.308, 18.565], [-3.129, 23.735, 21.694], [-5.166, 22.079, 20.803], [-2.974, 24.529, 19.082], [-1.641, 12.708, 18.668], [1.445, 14.606, 21.451], [-0.496, 12.73, 21.148], [1.197, 15.803, 19.045], [-1.323, 17.037, 19.126], [1.035, 19.227, 22.229], [-0.845, 17.216, 21.889], [0.97, 19.612, 19.583], [4.205, 8.6, 19.128], [5.722, 10.116, 22.48], [3.698, 8.328, 21.8], [6.096, 10.386, 19.754], [4.503, 13.435, 18.521], [5.562, 14.744, 22.096], [3.647, 12.916, 20.946], [5.626, 15.687, 19.573], [3.62, 17.526, 19.053], [5.428, 19.638, 21.71], [3.333, 17.763, 21.747], [5.974, 19.187, 19.063], [-0.444, 5.688, 16.388], [0.068, 0.031, 16.507], [-5.608, 7.988, 16.489], [-5.145, 2.32, 16.439], [-10.895, 10.116, 16.422], [-10.341, 4.527, 16.502], [-16.07, 12.446, 16.476], [-15.491, 6.816, 16.43], [-0.284, 2.838, 16.462], [-16.498, 15.228, 16.427], [-5.512, 5.117, 16.409], [-0.836, 8.466, 16.441], [-10.872, 7.232, 16.524], [-6.024, 10.724, 16.392], [-15.913, 9.618, 16.418], [-11.386, 12.927, 16.581], [2.167, 4.398, 16.545], [-13.96, 16.854, 16.469], [-3.014, 6.605, 16.517], [1.683, 10.13, 16.494], [-8.308, 8.901, 16.415], [-3.581, 12.355, 16.509], [-13.537, 11.24, 16.499], [-8.833, 14.416, 16.438], [-2.875, 3.908, 16.362], [1.809, 7.35, 16.363], [-8.062, 6.183, 16.385], [-3.36, 9.572, 16.385], [-13.292, 8.519, 16.52], [-8.64, 11.696, 16.414], [-18.497, 10.677, 16.361], [-13.851, 14.158, 16.36], [2.775, 6.0, 14.095], [-17.52, 9.376, 14.095], [-2.428, 8.25, 14.095], [-1.908, 2.625, 14.095], [-7.632, 10.501, 14.095], [-7.112, 4.875, 14.095], [-12.836, 12.751, 14.095], [-12.316, 7.125, 14.095], [-17.78, 12.188, 14.095], [-13.096, 15.563, 14.095], [-2.168, 5.438, 14.095], [2.515, 8.813, 14.095], [-7.372, 7.688, 14.095], [-2.689, 11.063, 14.095], [-12.576, 9.938, 14.095], [-7.893, 13.313, 14.095], [-15.438, 13.876, 14.095], [-14.918, 8.25, 14.095], [0.174, 7.125, 14.095], [-20.122, 10.501, 14.095], [-5.03, 9.376, 14.095], [-4.51, 3.75, 14.095], [-10.234, 11.626, 14.095], [-9.714, 6.0, 14.095], [0.434, 4.313, 14.15], [-15.698, 16.688, 14.15], [-4.77, 6.563, 14.15], [-0.087, 9.938, 14.15], [-9.974, 8.813, 14.15], [-5.291, 12.188, 14.15], [-15.178, 11.063, 14.15], [-10.495, 14.438, 14.15], [-14.744, 15.376, 11.813], [-14.224, 9.75, 11.813], [0.867, 8.626, 11.813], [-19.428, 12.001, 11.813], [-4.337, 10.876, 11.813], [-3.816, 5.25, 11.813], [-9.54, 13.126, 11.813], [-9.02, 7.5, 11.813], [-14.484, 12.563, 11.813], [-13.964, 6.938, 11.813], [1.128, 5.813, 11.813], [-19.168, 9.188, 11.813], [-4.076, 8.063, 11.813], [-3.556, 2.438, 11.813], [-9.28, 10.313, 11.813], [-8.76, 4.688, 11.813], [-12.142, 14.251, 11.813], [-11.622, 8.626, 11.813], [-17.346, 16.501, 11.813], [-16.826, 10.876, 11.813], [-1.735, 9.75, 11.813], [-1.214, 4.125, 11.813], [-6.939, 12.001, 11.813], [-6.418, 6.375, 11.813], [-17.086, 13.688, 11.771], [-16.566, 8.063, 11.771], [-1.474, 6.938, 11.771], [-0.954, 1.313, 11.771], [-6.678, 9.188, 11.771], [-6.158, 3.563, 11.771], [-11.882, 11.438, 11.771], [-11.362, 5.813, 11.771], [-15.612, 6.75, 9.524], [-10.928, 10.126, 9.524], [0.0, 0.0, 9.524], [-16.132, 12.376, 9.524], [-5.204, 2.25, 9.524], [-0.52, 5.625, 9.524], [-10.408, 4.5, 9.524], [-5.724, 7.875, 9.524], [-11.188, 12.938, 9.524], [-10.668, 7.313, 9.524], [-16.392, 15.188, 9.524], [-15.872, 9.563, 9.524], [-0.781, 8.438, 9.524], [-0.26, 2.813, 9.524], [-5.984, 10.688, 9.524], [-5.464, 5.063, 9.524], [-13.01, 5.625, 9.524], [-8.326, 9.0, 9.524], [-18.214, 7.875, 9.524], [-13.53, 11.251, 9.524], [-2.602, 1.125, 9.524], [2.082, 4.5, 9.524], [-7.806, 3.375, 9.524], [-3.122, 6.75, 9.524], [-13.79, 14.063, 9.449], [-13.27, 8.438, 9.449], [1.821, 7.313, 9.449], [-18.474, 10.688, 9.449], [-3.383, 9.563, 9.449], [-2.862, 3.938, 9.449], [-8.586, 11.813, 9.449], [-8.066, 6.188, 9.449], [-12.316, 7.125, 7.246], [-7.632, 10.501, 7.246], [-17.52, 9.376, 7.246], [-12.836, 12.751, 7.246], [-1.908, 2.625, 7.246], [2.775, 6.0, 7.246], [-7.112, 4.875, 7.246], [-2.428, 8.25, 7.246], [-7.893, 13.313, 7.246], [-7.372, 7.688, 7.246], [-13.096, 15.563, 7.246], [-12.576, 9.938, 7.246], [2.515, 8.813, 7.246], [-17.78, 12.188, 7.246], [-2.689, 11.063, 7.246], [-2.168, 5.438, 7.246], [-9.714, 6.0, 7.246], [-5.03, 9.376, 7.246], [-14.918, 8.25, 7.246], [-10.234, 11.626, 7.246], [0.694, 1.5, 7.246], [-15.438, 13.876, 7.246], [-4.51, 3.75, 7.246], [0.174, 7.125, 7.246], [-10.495, 14.438, 7.007], [-9.974, 8.813, 7.007], [-15.698, 16.688, 7.007], [-15.178, 11.063, 7.007], [-0.087, 9.938, 7.007], [0.434, 4.313, 7.007], [-5.291, 12.188, 7.007], [-4.77, 6.563, 7.007]]}}], "notes_on_the_results": {"notes": ["in the first cell, the atoms of the sheet's lowest plane lie from 2.09 to 3.38 Å over the contact's top plane, and the barriers are means over places that differ by up to 0.59 eV", "in the second cell, the atoms of the sheet's lowest plane lie from 2.07 to 3.21 Å over the contact's top plane, and the barriers are means over places that differ by up to 0.62 eV", "a bond in the sheet has changed by over 10%, so the barriers only say where the free sheet's edges would lie"]}, "run_times": ["starting structure from the learned potential PET-MAD, 2 runs (176 to 208 atoms): 242 to 347 s each on 16 vCPUs (AMD EPYC).", "r²SCAN+rVV10 relaxation in our DFT code, 6 runs (176 to 208 atoms): 1,765 to 6,597 s each on 60 vCPUs (AMD EPYC, Intel Xeon).", "r²SCAN+rVV10 single point in our DFT code, 2 runs (176 to 208 atoms): 543 to 671 s each on 60 vCPUs (AMD EPYC).", "r²SCAN+rVV10 single points on the whole and its two parts in our DFT code, 2 runs (176 to 208 atoms): 1,139 to 1,437 s each on 60 vCPUs (AMD EPYC)."]}